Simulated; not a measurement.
{"formula": "Cs3HgBr5", "space_group": "Pnma", "property": "surface energy and band edges", "of": {"face": "(0 0 1)", "termination": "Br, with Br at 0.77 Å and 2 Cs at 1.73 Å beneath it as cut"}, "method": {"name": "r²SCAN+rVV10 on a slab, with HSE06 for the band edges that are marked so", "program": "dft", "known_error": "In our tests on ten faces, ionisation energies were on average 0.4 eV off in HSE06 and 0.8 in r²SCAN, and up to 1.1 and 1.7 too low (MgO), and seven faces' affinities 0.3 and 0.4 eV off on average, and up to 0.9 and 1.2; the surface energy is untested."}, "notes": ["The band edges are the crystal's own, and leave out the face's states in the gap.", "The cut isn't flat, but goes round some atoms.", "The cut breaks 15.5 Cs–Br (3.59 to 4.09 Å) bonds per nm², for the two new faces together.", "The slab is bare and stoichiometric. A learned potential (PET-OMat) chose its cut and starting positions, from which r²SCAN+rVV10 relaxed it, with its middle held. A reconstruction may have been missed.", "The remaining notes are on the crystal's structure and ground state.", "The gap of a halide in r²SCAN+rVV10 is typically 25 to 35% too narrow, by our tests.", "With spin–orbit coupling a gap in r²SCAN+rVV10 is usually too narrow, so it needn't be nearer the real one than the gap without."], "caution": "The crystal's structure or ground state is in some doubt; see the notes after the results.", "values": {"surface_energy_J_per_m2": 0.23, "ionisation_energy_eV": 6.73, "electron_affinity_eV": 3.87, "ionisation_energy_hse06_eV": 7.19, "electron_affinity_hse06_eV": 3.57, "gap_at_face_eV": 2.47, "filled_surface_states_above_valence_top_eV": 0.39, "tensile_surface_stress_averaged_over_directions_N_per_m": -0.1, "outer_atoms_move_out_from_slab_middle_A": {"Br": -0.05}}, "structure": {"cell": {"a": 9.189, "b": 11.205, "c": 13.847}, "sites": [["Cs", "4c", 0.0756, 0.25, 0.0511], ["Cs", "8d", 0.0786, 0.0162, 0.3308], ["Hg", "4c", 0.1996, 0.25, 0.6113], ["Br", "4c", 0.1226, 0.25, 0.7939], ["Br", "4c", 0.321, 0.25, 0.2619], ["Br", "4c", 0.4557, 0.25, 0.9944], ["Br", "8d", 0.188, 0.545, 0.0641]], "relaxed_in": "r²SCAN+rVV10", "starting_structure": "a measured one from the Crystallography Open Database", "slab": {"atoms": 72, "thickness_A": 27.7, "surface_cell": {"a": 9.19, "b": 11.2, "gamma": 90.0}}}, "ground_state": {"method": "r²SCAN+rVV10", "program": "dft", "energy_above_hull_meV_per_atom": 0, "magnetic_order": "none"}, "notes_on_the_results": {"notes": ["The values leave out spin–orbit coupling, which takes the crystal's gap from 2.86 to 2.76 eV, and can move both band edges.", "Another cut of this face gives 0.22 J/m².", "The remaining notes are on the crystal's structure and ground state.", "The ground state's band edges weren't searched for again with spin–orbit coupling, so its gap with that may be too wide."]}, "run_times": {"this_property": ["The learned potential PET-OMat, first guess at the structure, which DFT may not use (36 atoms): 11 s on 4 vCPUs (AMD EPYC).", "The learned potential PET-OMat, screening and relaxations of candidate slabs, 4 runs: from 48 s (at most 128 atoms, 1 face) to 9.2 min (at most 128 atoms, 12 faces) on 16 vCPUs (AMD EPYC), summing to 21 min.", "r²SCAN+rVV10 relaxation in a fixed cell, 10 runs (cell with vacuum): from 40 s (36 atoms, 4 k-points, 6 steps) to 2.1 min (108 atoms, 2 k-points, 5 steps) on 16 vCPUs (Intel Xeon), summing to 13 min.", "r²SCAN+rVV10 single point, 18 runs: from 14 s (36 atoms, 18 k-points) to 3.3 min (108 atoms, 6 k-points, cell with vacuum) on 16 vCPUs (Intel Xeon), summing to 17 min.", "r²SCAN+rVV10 single point with band energies, 6 runs: from 22 s (36 atoms, 8 k-points, bands at 1 k-point) to 5.7 min (108 atoms, 6 k-points, bands at 12 k-points, cell with vacuum) on 16 vCPUs, summing to 19 min.", "HSE06 single point (36 atoms, 4 k-points): 30 s on 32 vCPUs (AMD EPYC).", "HSE06 single point, 5 runs (cell with vacuum): from 45 s (36 atoms, 2 k-points) to 6.8 min (72 atoms, 2 k-points) on 16 vCPUs (Intel Xeon), summing to 17 min.", "Together these used 23 vCPU-hours.", "These runs were for 5 cuts of its faces together."]}}